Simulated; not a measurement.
{"formula": "Zr3RhGa3Ge2", "space_group": "P-62m", "property": "electric field gradients and quadrupole couplings", "method": {"name": "r²SCAN", "program": "dft", "known_error": "In our tests on 74 crystals, none a known magnet or with a U, 83 quadrupole couplings lay typically 10% from the measured ones, but small ones can be far off, and in four salts with nearly degenerate d orbitals Fe's Mössbauer splittings were mostly 1.6 to 3 times too large."}, "notes": ["The gradients are for atoms at rest. Vzz is the tensor's principal value of largest size. A coupling is the size of eQVzz/h, for the isotope's tabulated quadrupole moment Q (Stone, IAEA, INDC(NDS)-0833, 2021).", "The gradients are those of the magnetic state, whose order, uneven filling of the orbitals or slight distortion can give a site a gradient or an asymmetry that the structure's symmetry forbids. Where it makes a site's atoms differ, the largest is given. An NQR line leaves out the hyperfine field of that order, which would split it."], "caution": "Some of these results are doubtful; see the notes after them.", "structure": {"cell": {"a": 6.708, "c": 3.978}, "sites": [["Zr", "3f", 0.4203, 0, 0], ["Rh", "1a", 0, 0, 0], ["Ga", "3g", 0.7613, 0, 0.5], ["Ge", "2d", "1/3", "2/3", 0.5]], "relaxed_in": "r²SCAN", "starting_structure": "a calculated one from the Alexandria database"}, "values": {"sites": {"Zr": {"Vzz_1e21_V_per_m2": -2.44, "asymmetry": 0.58, "isotope": "91Zr", "quadrupole_coupling_size_MHz": 10.4, "highest_NQR_line_MHz": 2.94}, "Rh": {"Vzz_1e21_V_per_m2": 0.8, "asymmetry": 0.0}, "Ga": {"Vzz_1e21_V_per_m2": -7.64, "asymmetry": 0.16, "Vzz_axis": "along c", "isotope": "69Ga", "quadrupole_coupling_size_MHz": 31.6, "highest_NQR_line_MHz": 15.9}, "Ge": {"Vzz_1e21_V_per_m2": -9.46, "asymmetry": 0.0, "isotope": "73Ge", "quadrupole_coupling_size_MHz": 44.8, "highest_NQR_line_MHz": 7.47}}}, "ground_state": {"method": "r²SCAN", "program": "dft", "energy_above_hull_meV_per_atom": 101, "magnetic_order": "ferromagnetic", "kind_of_order_is_decided_in_this_method": false}, "notes_on_the_results": {"notes": ["By Löwdin's projections, Ga's p orbital along the axis of Vzz holds 0.92 electrons, and the two across it 0.71 each on average. These counts move charge from anions to cations, so they compare only between sites with like neighbours, and to about 0.03 electron. In our tests such counts followed large changes of a gradient, but not always those of about 10%.", "At Zr, Rh and Ge, a coarser mesh of k-points may change the gradient by up to a quarter, or by 0.04 × 10²¹ V/m² where it is small.", "The remaining notes are on the crystal's structure and ground state.", "The magnetic order is undecided, since the lowest states are too close to rank with confidence. DFT often gives a metal weak moments that the real one lacks, so this one's may not be real."]}, "run_times": {"this_property": ["r²SCAN single point with electric field gradients, 2 runs (9 atoms, spin-polarised): 51 s (1,600 k-points) and 82 s (3,024 k-points) on 16 vCPUs (AMD EPYC).", "r²SCAN single point (9 atoms, 832 k-points, spin-polarised): 65 s on 4 vCPUs (AMD EPYC).", "Together these used 40 vCPU-minutes."]}}